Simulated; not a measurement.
{"formula": "SrBi2Ta2O9", "space_group": "Cmc2_1", "property": "band gap under pressure", "method": {"name": "r²SCAN, from cells of slightly less and more volume with the shape and atoms relaxed, at 0 K", "program": "dft", "known_error": "In our tests of r²SCAN on nine mostly stiff crystals without moments, the gap's dE/d ln V was on average 1.0 eV from the measured one and its dE/dP 7 meV per GPa, though a soft crystal's error per GPa can be many times that."}, "notes": ["The slopes leave out spin–orbit coupling, which can change them."], "caution": "Some of these results are doubtful; see the notes after them.", "structure": {"cell": {"a": 25.135, "b": 5.552, "c": 5.558}, "sites": [["Sr", "4a", 0, 0.2479, 0], ["Bi", "8b", 0.1999, 0.2819, 0.0868], ["Ta", "8b", 0.0833, 0.2521, 0.497], ["O", "4a", 0, 0.2068, 0.4828], ["O", "8b", 0.0675, 0.491, 0.7453], ["O", "8b", 0.0836, 0.0133, 0.2252], ["O", "8b", 0.1567, 0.3169, 0.4772], ["O", "8b", 0.2502, 0.0203, 0.2955]], "relaxed_in": "r²SCAN", "starting_structure": "a measured one from the Crystallography Open Database"}, "values": {"gap_slope_with_pressure_meV_per_GPa": 0.4, "gap_slope_with_log_volume_eV": -0.03, "least_direct_gap_slope_with_log_volume_eV": null, "hydrostatic_bulk_modulus_GPa": 83.2}, "ground_state": {"method": "r²SCAN", "program": "dft", "energy_above_hull_meV_per_atom": 0, "band_gap_eV": 2.95, "band_gap_with_spin_orbit_eV": 2.93, "magnetic_order": "none"}, "notes_on_the_results": {"notes": ["With 2% less and more volume (steps of 0.02 in ln V), and the shape and atoms relaxed, the pressure changes by +1.70 and −1.63 GPa, which is a bulk modulus of 83.2 GPa. Each 1% of volume changes a by 0.53%, b by 0.17% and c by 0.29%.", "The r²SCAN gap changes by +4 meV when squeezed and by +3 meV when stretched, so dE/d ln V is −0.03 eV and dE/dP is 0.4 meV per GPa. The two sides differ, so that slope is rough.", "The least direct gap changes by +3 meV when squeezed and by +23 meV when stretched. Those make no single slope. The squeezed side alone gives a dE/d ln V of −0.14 eV and the stretched side 1.16, and neither counts as a result.", "A slope of under 1 eV in the volume is within the method's error, so even its sign is unsure.", "The remaining notes are on the crystal's structure and ground state.", "Without spin–orbit coupling, a wide gap in r²SCAN of an oxide of Bi is typically within about 10% of the measured edge of absorption."]}, "run_times": {"this_property": ["r²SCAN relaxation in a fixed cell, 6 runs (28 atoms, 100 k-points): from 36 s (3 steps) to 5.1 min (14 steps) on 16 vCPUs (AMD EPYC), summing to 17 min.", "r²SCAN single point with band energies, 3 runs (28 atoms, bands at 27 k-points): from 24 s to 37 s (both of those: 36 k-points) on 16 vCPUs, summing to 86 s.", "Together these used 5.0 vCPU-hours."]}}